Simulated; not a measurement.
{"formula": "MnGaAm2O6", "space_group": "P2_1/c", "property": "electric field gradients and quadrupole couplings", "method": {"name": "r²SCAN+U (U = 1.7 eV on Mn)", "program": "dft", "known_error": "In our tests on 74 crystals, none a known magnet or with a U, 83 quadrupole couplings lay typically 10% from the measured ones, but small ones can be far off, and in four salts with nearly degenerate d orbitals Fe's Mössbauer splittings were mostly 1.6 to 3 times too large."}, "notes": ["The gradients are for atoms at rest. Vzz is the tensor's principal value of largest size. A coupling is the size of eQVzz/h, for the isotope's tabulated quadrupole moment Q (Stone, IAEA, INDC(NDS)-0833, 2021). A site's number counts its element's sites in the structure's order.", "Spin–orbit coupling is left out, which can move the gradients at and beside Am. In our tests it moved some heavy elements' by next to nothing, and Bi's in Bi₂Se₃ by over half.", "The gradients are those of the magnetic state, whose order, uneven filling of the orbitals or slight distortion can give a site a gradient or an asymmetry that the structure's symmetry forbids. Where it makes a site's atoms differ, the largest is given. An NQR line leaves out the hyperfine field of that order, which would split it.", "The remaining notes are on the crystal's structure and ground state.", "Nearly all the compounds of Am from which the hull is built are copies of like elements' compounds, so a missing competing phase is likelier than usual.", "A partly filled 5f shell has several states in r²SCAN, and a calculation can end in one that is up to 0.1 eV per atom above the lowest, with another gap and another ranking of the magnetic orders. In our tests against measurement, r²SCAN bound trivalent americium too weakly, by about 0.8 eV for each Am atom, and tetravalent by 0.4. So it can make americium divalent where it really isn't.", "The ground state's moments on americium are the spins alone, without the orbital moments that spin–orbit coupling brings. In trivalent americium, the usual kind, the orbital moment cancels the spin, so americium may really have no moment.", "r²SCAN puts the filled 5f levels of americium too high and the empty ones too low, so the real gap may be much wider than r²SCAN's, as it was by 1.5 to 2 eV in our tests of three dioxides.", "The ground state's two gaps alone don't show whether spin–orbit coupling has inverted the bands.", "With spin–orbit coupling a gap in r²SCAN+U is usually too narrow, unless the bands are inverted, so it needn't be nearer the real one than the gap without.", "r²SCAN+U can choose the wrong magnetic order, or give one to a crystal that really has none."], "caution": "Some of these results are doubtful; see the notes after them.", "structure": {"cell": {"a": 5.406, "b": 5.701, "c": 9.3, "beta": 124.91}, "sites": [["Mn", "2a", 0, 0, 0], ["Ga", "2d", 0.5, 0, 0.5], ["Am", "4e", 0.2582, 0.0549, 0.7505], ["O", "4e", 0.1678, 0.0197, 0.2458], ["O", "4e", 0.2461, 0.6745, 0.04], ["O", "4e", 0.3372, 0.1876, 0.0354]], "relaxed_in": "r²SCAN+U (U = 1.7 eV on Mn)", "starting_structure": "a guess, made by putting other elements into another crystal's structure, with its cell estimated from like compounds, by learned potentials and a fit to DFT's volumes"}, "values": {"sites": {"Mn": {"Vzz_1e21_V_per_m2": -4.17, "asymmetry": 0.14, "isotope": "55Mn", "quadrupole_coupling_size_MHz": 33.3, "highest_NQR_line_MHz": 9.94}, "Ga": {"Vzz_1e21_V_per_m2": -9.42, "asymmetry": 0.65, "Vzz_axis": "towards a neighbouring O", "isotope": "69Ga", "quadrupole_coupling_size_MHz": 38.9, "highest_NQR_line_MHz": 20.8}, "Am": {"Vzz_1e21_V_per_m2": null}, "O1": {"Vzz_1e21_V_per_m2": 5.73, "asymmetry": 0.1, "isotope": "17O", "quadrupole_coupling_size_MHz": 3.55, "highest_NQR_line_MHz": 1.06}, "O2": {"Vzz_1e21_V_per_m2": 4.27, "asymmetry": 0.58, "isotope": "17O", "quadrupole_coupling_size_MHz": 2.65, "highest_NQR_line_MHz": 0.751}, "O3": {"Vzz_1e21_V_per_m2": 5.27, "asymmetry": 0.43, "isotope": "17O", "quadrupole_coupling_size_MHz": 3.26, "highest_NQR_line_MHz": 0.946}}}, "ground_state": {"method": "r²SCAN+U", "program": "dft", "energy_above_hull_meV_per_atom": 50, "magnetic_order": "ferrimagnetic"}, "notes_on_the_results": {"notes": ["In 10²¹ V/m², Vzz comes out as +27.1 (asymmetry 0.98) at Am. That isn't given as a value, since the f shell may be partly filled, and this calculation can't be relied on for which of its orbitals are filled.", "By Löwdin's projections, Ga's p orbital along the axis of Vzz holds 0.46 electrons, and the two across it 0.44 each on average. These counts move charge from anions to cations, so they compare only between sites with like neighbours, and to about 0.03 electron. In our tests an imbalance of under 0.2 electron followed the gradient poorly.", "Where the asymmetry is near 1, Vzz's sign and axis say little.", "The remaining notes are on the crystal's structure and ground state.", "The electrons with a U may settle in several states, and this is the lowest that a search found in this cell."]}, "run_times": {"this_property": ["r²SCAN+U single point with electric field gradients (20 atoms, 168 k-points, spin-polarised): 78 s on 16 vCPUs (Intel Xeon).", "r²SCAN+U single point (20 atoms, 168 k-points, spin-polarised): 1.7 min on 16 vCPUs (Intel Xeon).", "Together these used 48 vCPU-minutes."]}}